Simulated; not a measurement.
{"formula": "BaV2F8", "space_group": "C2/m", "property": "effective masses", "method": {"name": "r²SCAN+U without spin–orbit coupling or phonons, as the bare bands' conductivity masses, averaged over each edge's carriers at 300 K", "program": "The DFT code and BoltzTraP2 26.3.1"}, "notes": ["A carrier's mass is the harmonic mean over directions.", "The distance to the next band is the least at one k-point, among the states within 0.1 eV of the edge.", "The moments are held in their order, which a real crystal may have lost at 300 K. Another order, even of nearly the same energy, can halve or double a heavy mass.", "Values are capped at 50 mₑ. A heavier mass is only rough, and the interpolation's noise can make it far too light.", "These masses can depend strongly on the U, and with the same U two codes differed by a quarter in one of our tests. Real carriers in such a crystal may hop as small polarons, which are left out.", "The remaining notes are on the crystal's structure and ground state.", "In our tests on five chlorides and bromides, the gap in r²SCAN with a U was up to 1.5 eV too narrow. We have tested no fluoride, whose gap may be several eV too narrow.", "r²SCAN+U can choose the wrong magnetic order, or give one to a crystal that really has none.", "With a U, an order of the d orbitals can distort a crystal far more than it really does."], "caution": "Some of these results are doubtful; see the notes after them.", "structure": {"cell": {"a": 9.157, "b": 8.989, "c": 3.964, "beta": 114.57}, "sites": [["Ba", "2a", 0, 0, 0], ["V", "4h", 0, 0.3275, 0.5], ["F", "4g", 0, 0.3195, 0], ["F", "4i", 0.3494, 0, 0.3429], ["F", "8j", 0.1496, 0.1698, 0.6453]], "relaxed_in": "r²SCAN+U (U = 1 eV on V)", "starting_structure": "a calculated one from the Alexandria database"}, "values": {"electron_mass_mₑ": 36, "electron_masses_by_direction_mₑ": {"along b": 28, "at 19° from a": 29, "at 19° from the normal to the ab plane": "over 50"}, "electron_density_of_states_mass_mₑ": 20, "effective_density_of_conduction_states_at_300_K_per_cm3": 2.3e+21, "distance_to_the_next_conduction_band_of_its_spin_eV": 0.01, "hole_mass_mₑ": "over 50", "hole_masses_by_direction_mₑ": {"along b": "over 50", "at 8° from the normal to the ab plane": "over 50", "at 8° from a": "over 50"}, "hole_density_of_states_mass_mₑ": 33, "effective_density_of_valence_states_at_300_K_per_cm3": 4.8e+21, "distance_to_the_next_valence_band_of_its_spin_eV": 0.08}, "ground_state": {"method": "r²SCAN+U", "program": "dft", "energy_above_hull_meV_per_atom": 64, "magnetic_order": "antiferromagnetic"}, "notes_on_the_results": {"notes": ["Electrons: 27.7 mₑ along b, 29.3 at 19° from a and 79 at 19° from the normal to the ab plane, with a harmonic mean of 36.2. Their density-of-states mass, with all bands and valleys, is 20.3 mₑ. At the edge's own wavevector, the next band of its spin lies 0.13 eV higher. Among the states within 0.1 eV of the edge, that vertical distance falls to about 0.01 eV.", "Holes: 59 mₑ along b, 320 at 8° from the normal to the ab plane and 1700 at 8° from a, with a harmonic mean of 150. Their density-of-states mass, with all bands and valleys, is 33.3 mₑ. At the edge's own wavevector, the next band of its spin lies 0.09 eV lower. Among the states within 0.1 eV of the edge, that vertical distance falls to about 0.08 eV.", "The gap of these bands, 1.80 eV, is well under HSE06's, 3.59, but HSE06 can overstate the gaps of such compounds, so either may be the nearer.", "The magnetic cell is twice as large as the crystal's primitive cell. That folds the bands, so the next band can be the same one, brought from another wavevector.", "The remaining notes are on the crystal's structure and ground state.", "The crystal's relaxation began in space group Immm with 11 atoms in the primitive cell, and didn't keep that symmetry."], "on_the_method": {"known_error": "We have no test on magnets or on bands as narrow as its electrons' and holes', whose masses depend strongly on the functional and the U, and whose real carriers often hop as small polarons."}}, "run_times": {"this_property": ["r²SCAN+U single point with band energies, 5 runs (22 atoms, 144 k-points, spin-polarised): from 23 s (bands at 2 k-points) to 86 s (bands at 320 k-points) on 16 vCPUs (AMD EPYC), summing to 4.2 min.", "BoltzTraP2, band interpolation and Boltzmann transport (22 atoms, 12 bands, 87 irreducible k-points): 5 s on 4 vCPUs (AMD EPYC).", "Together these used 68 vCPU-minutes."]}}